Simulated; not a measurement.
{"formula": "Hf4NiIr3", "space_group": "I4/mmm", "property": "plasma frequency and Fermi velocity", "method": {"name": "r²SCAN", "program": "The DFT code and BoltzTraP2 26.3.1", "known_error": "In our tests on 28 metals, its plasma frequencies missed the measured ones by 13% in the median and were mostly too high, most of all in the magnets Fe and FeSn, at 1.7 and 2.6 times the measured."}, "notes": ["BoltzTraP2 interpolated the bands from 851 irreducible k-points. The sums over the Fermi surface are at 300 K, without spin–orbit coupling. The plasma frequency is Drude's, unscreened. All electrons are taken to have one mean free path λ, which isn't calculated. Correlations that make electrons heavier are left out.", "These are the figures of the magnetic order that is given, and can change much with that order."], "caution": "The crystal's structure or ground state is in some doubt; see the notes after the results.", "structure": {"cell": {"a": 4.582, "c": 13.123}, "sites": [["Hf", "8g", 0, 0.5, 0.1229], ["Ni", "2a", 0, 0, 0], ["Ir", "2b", 0, 0, 0.5], ["Ir", "4e", 0, 0, 0.234]], "relaxed_in": "r²SCAN", "starting_structure": "a calculated one from the Alexandria database"}, "values": {"plasma_frequency_eV": 4.68, "rms_fermi_velocity_1e5_m_per_s": 4.4, "resistivity_times_mean_free_path_1e-16_ohm_m2": 10.5, "lowest_plasma_frequency_eV": 4.2, "highest_plasma_frequency_eV": 4.9, "resistivity_times_mean_free_path_along_best_axis_1e-16_ohm_m2": 9.68, "resistivity_times_mean_free_path_along_worst_axis_1e-16_ohm_m2": 12.8, "spin_polarisation_of_current_percent": -14}, "ground_state": {"method": "r²SCAN", "program": "dft", "energy_above_hull_meV_per_atom": 75, "magnetic_order": "ferromagnetic", "kind_of_order_is_decided_in_this_method": false}, "notes_on_the_results": {"notes": ["The plasma frequency is 4.90 eV in the ab plane and 4.20 along c, with a root mean square of 4.68.", "The resistivity times λ is 9.68 × 10⁻¹⁶ Ω m² in the ab plane and 12.8 along c, with a harmonic mean of 10.5.", "The mean plasma frequency is 3.08 eV for the majority spin and 3.53 eV for the minority spin, which add in squares. In these sums the two spins have 0.35 and 0.39 states per eV and atom, with root-mean-square velocities of 4.20 and 4.57 × 10⁵ m/s. With one relaxation time, the current's spin polarisation is 14%, in favour of the minority spin.", "The remaining notes are on the crystal's structure and ground state.", "The magnetic order is undecided, since the lowest states are too close to rank with confidence. DFT often gives a metal weak moments that the real one lacks, so this one's may not be real."]}, "run_times": {"this_property": ["r²SCAN single point with band energies, 8 runs (8 atoms, 800 k-points, spin-polarised): from 18 s (bands at 60 k-points) to 66 s (bands at 425 k-points) on 16 vCPUs, summing to 4.5 min.", "BoltzTraP2, band interpolation and Boltzmann transport, 4 runs (8 atoms, 12 bands): from 6 s (60 irreducible k-points) to 13 s (851 irreducible k-points) on 4 vCPUs (Intel Xeon), summing to 33 s.", "Together these used 75 vCPU-minutes."]}}